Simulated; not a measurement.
{"formula": "NiSn4", "space_group": "Ccce", "property": "plasma frequency and Fermi velocity", "method": {"name": "r²SCAN", "program": "The DFT code and BoltzTraP2 26.3.1", "known_error": "In our tests on 28 metals, its plasma frequencies missed the measured ones by 13% in the median and were mostly too high, most of all in the magnets Fe and FeSn, at 1.7 and 2.6 times the measured."}, "notes": ["BoltzTraP2 interpolated the bands from 2771 irreducible k-points. The sums over the Fermi surface are at 300 K, without spin–orbit coupling. The plasma frequency is Drude's, unscreened. All electrons are taken to have one mean free path λ, which isn't calculated. Correlations that make electrons heavier are left out.", "The remaining notes are on the crystal's structure and ground state.", "r²SCAN puts grey tin, the reference for Sn, about 0.1 eV per atom too far below white tin, the metal (against the real difference in Mehl et al., arXiv:2010.07168). So a metal's formation energy can be about 0.1 eV too high for each Sn atom, as our fit to measured intermetallics also finds, with a wide scatter. That changes its energy above the hull only where elemental Sn is a competing phase."], "values": {"plasma_frequency_eV": 5.03, "rms_fermi_velocity_1e5_m_per_s": 6.97, "resistivity_times_mean_free_path_1e-16_ohm_m2": 14.9, "lowest_plasma_frequency_eV": 4.94, "highest_plasma_frequency_eV": 5.1, "resistivity_times_mean_free_path_along_best_axis_1e-16_ohm_m2": 14.7, "resistivity_times_mean_free_path_along_worst_axis_1e-16_ohm_m2": 14.9}, "structure": {"origin_choice": 2, "cell": {"a": 6.247, "b": 11.709, "c": 6.242}, "sites": [["Ni", "4a", 0, 0.25, 0.25], ["Sn", "16i", 0.1863, 0.1251, 0.565]], "relaxed_in": "r²SCAN", "starting_structure": "a calculated one from the Open Quantum Materials Database"}, "ground_state": {"method": "r²SCAN", "program": "dft", "energy_above_hull_meV_per_atom": 83, "magnetic_order": "none"}, "notes_on_the_results": {"notes": ["The plasma frequency is 5.10 eV along c, 5.07 along b and 4.94 along a, with a root mean square of 5.03. On their own k-mesh, these sums have 0.46 states per eV and atom at the Fermi level.", "The resistivity times λ is 14.7 × 10⁻¹⁶ Ω m² along b, 14.9 along a and 14.9 along c, with a harmonic mean of 14.9."]}, "run_times": {"this_property": ["r²SCAN single point with band energies, 10 runs (10 atoms, 200 k-points): from 9 s (bands at 69 k-points) to 41 s (bands at 1,385 k-points) on 16 vCPUs (AMD EPYC), summing to 4.0 min.", "BoltzTraP2, band interpolation and Boltzmann transport, 5 runs (10 atoms): from 9 s (4 bands, 69 irreducible k-points) to 77 s (6 bands, 2,771 irreducible k-points) on 4 vCPUs (AMD EPYC), summing to 2.1 min.", "Together these used 72 vCPU-minutes."]}}